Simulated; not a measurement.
{"conductor": "Nb (bcc)", "space_group": "Im-3m (229)", "shape": "a free-standing wire along [110]", "atoms_in_the_bare_cut's_repeat": "Nb8", "nominal_diameter_nm_at_r²SCAN's_lattice": 0.63, "series": ["The wires of Nb (bcc) along [110]"], "about": "The ballistic conductance counts the channels that are open along the current, with the atoms at rest. It's the most that this perfect periodic structure could pass, with ideal contacts, and isn't a resistivity: a real line conducts far less once it's longer than a mean free path, and roughness can scatter its surface's states most.", "method": "Plane-wave PAW DFT in VASP, in r²SCAN, PBEsol, RPBE and PBEsol+SOC, at 450 eV, with the datasets Nb_pv, about 11 Å of vacuum and no dipole correction. The structure is r²SCAN's, and in PBEsol and RPBE it's scaled evenly to that method's own bulk volume, without being relaxed again. PBEsol+SOC adds spin–orbit coupling to PBEsol's converged potential, without further self-consistency. The self-consistent run, which gives the work function, has a Gaussian smearing of 0.06 eV, and k-points that span 60 Å or more. In its fixed potential we took the bands and their slopes at 105 k-points in r²SCAN, on a mesh that is 8 times as fine near the Fermi level. Our own script then continued each level linearly across its cell of that mesh, found the chemical potential at 300 K, and averaged the number of open channels over the electrons' energies. The bulk's values are calculated likewise, along the same direction. The nominal diameter and cross-section are those of a cylinder that holds the conductor's atoms at the bulk's mean volume for an atom. The excess energy is at 0 K, over as much of the bulk crystal as its atoms make. 1 fΩ m² is 10⁻¹⁵ Ω m², and one quantum is 77.5 µS.", "structure_found_by": "Of the round cuts of about this diameter through the crystal, we took the one that breaks the fewest bonds for its girth, by a count of bonds and not by DFT. It keeps r²SCAN's bulk lattice along its axis, in the shortest repeat. PBEsol relaxed all its atoms, both as cut and from a shaken start with no symmetry. The shaken one ended no lower, to within 5 meV, so r²SCAN then relaxed the other. Longer repeats and other packings weren't searched, so it needn't be the lowest form, and a real wire might reconstruct or break up. r²SCAN's relaxation has 0.1 eV of smearing, and k-points that span 40 Å or more. With those it also tried a start with parallel moments and one with mixed signs. No moment of 0.1 μB stayed that lowers the cell by 3 meV, so the final runs start with no spin. r²SCAN was also searched again with its final run's settings, from parallel and mixed moments, and the lowest settled state is taken if it's over 3 meV lower, in that method alone and with no further relaxation.", "tests": "Our sums gave free electrons' exact conductance within 1% in one, two and three dimensions, but they can miscount at a node or a small gap, usually upwards, unless the mesh there is very fine. Several metals' bulk conductances are within about 1% of those that a second code, our DFT code, gave by another method, and CoSi's and CuAl2's within 3%. A finer mesh moved most tested bulks' by at most about 1%. In six wires, of Cu, Ru, Mo, NiAl, CoSi and NbAs, a cutoff of 600 eV, 5 Å more vacuum or denser k-points in the self-consistent run moved r²SCAN's conductance by at most 1.3%, its excess energy by 0.2% and its work function by 0.09 eV (2%). Two other settings matter more. ", "lab_check": "The conductance hasn't been checked against measurements. The work functions missed our check, on 24 clean faces of ten elements, in films of 1.5 nm or more, against Derry, Kern and Worth's recommended values (as arXiv:1902.07811 quotes them). On average r²SCAN's were 0.28 eV (5.9%) off, PBEsol's 0.20 eV (4.2%) and RPBE's 0.41 eV (8.7%), mostly too low, where our mark was 5%. Their changes between faces were 38 to 43% off, against a mark of 35%, though about 89% had the right sign.", "doubts": ["Some of these results are doubtful; see the notes after them."], "results": {"r²SCAN": {"ballistic_conductance_along": {"[110]": {"in_quanta_of_2e2_over_h": 2.82, "per_area_of_the_cross_section_per_fOhm_m2": 0.7, "the_bulk's_per_fOhm_m2": 1.85, "over_the_bulk's": 0.379, "quanta_with_the_chemical_potential_shifted_by_eV": {"-0.2": 6.05, "-0.1": 4.72, "+0.1": 4.58, "+0.2": 5.66}, "conductivity_over_the_bulk's_if_all_states_had_one_lifetime": 0.249}}, "density_of_states_at_the_chemical_potential_per_eV_and_atom_of_the_conductor": 0.697, "the_bulk's_density_of_states": 1.43, "work_function_eV": 3.6, "excess_energy_eV_per_atom": 1.819, "excess_energy_per_nominal_surface_J_m2": 2.51}, "PBEsol": {"lengths_scaled_by": 0.9894, "ballistic_conductance_along": {"[110]": {"in_quanta_of_2e2_over_h": 3.06, "per_area_of_the_cross_section_per_fOhm_m2": 0.778, "the_bulk's_per_fOhm_m2": 1.91, "over_the_bulk's": 0.406, "quanta_with_the_chemical_potential_shifted_by_eV": {"-0.2": 6.43, "-0.1": 5.08, "+0.1": 4.63, "+0.2": 5.74}, "conductivity_over_the_bulk's_if_all_states_had_one_lifetime": 0.258}}, "density_of_states_at_the_chemical_potential_per_eV_and_atom_of_the_conductor": 0.769, "the_bulk's_density_of_states": 1.44, "work_function_eV": 3.72, "excess_energy_eV_per_atom": 1.893, "excess_energy_per_nominal_surface_J_m2": 2.67}, "RPBE": {"lengths_scaled_by": 1.0061, "ballistic_conductance_along": {"[110]": {"in_quanta_of_2e2_over_h": 2.96, "per_area_of_the_cross_section_per_fOhm_m2": 0.726, "the_bulk's_per_fOhm_m2": 1.83, "over_the_bulk's": 0.396, "quanta_with_the_chemical_potential_shifted_by_eV": {"-0.2": 6.23, "-0.1": 5.16, "+0.1": 4.75, "+0.2": 5.77}, "conductivity_over_the_bulk's_if_all_states_had_one_lifetime": 0.254}}, "density_of_states_at_the_chemical_potential_per_eV_and_atom_of_the_conductor": 0.8, "the_bulk's_density_of_states": 1.55, "work_function_eV": 3.49, "excess_energy_eV_per_atom": 1.605, "excess_energy_per_nominal_surface_J_m2": 2.19}, "PBEsol+SOC": {"lengths_scaled_by": 0.9894, "ballistic_conductance_along": {"[110]": {"in_quanta_of_2e2_over_h": 2.83, "per_area_of_the_cross_section_per_fOhm_m2": 0.718, "the_bulk's_per_fOhm_m2": 1.91, "over_the_bulk's": 0.375, "quanta_with_the_chemical_potential_shifted_by_eV": {"-0.2": 6.03, "-0.1": 5.03, "+0.1": 4.34, "+0.2": 4.99}, "conductivity_over_the_bulk's_if_all_states_had_one_lifetime": 0.224}}, "density_of_states_at_the_chemical_potential_per_eV_and_atom_of_the_conductor": 0.762, "the_bulk's_density_of_states": 1.45}}, "agreement_on_the_conductance_per_area": {"[110]": {"range_across_methods_as_percent_of_their_mean": 11, "it_is": "below the bulk's in every method"}}, "inside_the_wire": {"about": "In r²SCAN. The shares of the conductance along [110] weigh each state by its projections on the atoms' spheres, which favour d orbitals.", "a_bond_joins_atoms_of_the_ideal_cut_within_A": 3.45, "percent_of_the_bulk's_bonds_lost": 46, "mean_change_in_a_bond's_length_percent": -5.4, "widest_distance_across_between_nuclei_A": 4.8, "percent_of_atoms_that_lost_a_bond": 100, "percent_of_the_conductance_on_those": 100}, "structure_in_r²SCAN": {"repeat_A": [[4.695, 0.0, 0.0]], "currents'_directions": {"[110]": [1.0, 0.0, 0.0]}, "atoms_A": [["Nb", 0.0, 4.876, 5.925], ["Nb", 2.347, 3.372, 5.928], ["Nb", 2.347, 4.878, 8.363], ["Nb", 0.0, 3.374, 8.363], ["Nb", 2.347, 6.384, 6.342], ["Nb", 0.0, 6.386, 7.943], ["Nb", 0.0, 1.864, 6.346], ["Nb", 2.347, 1.866, 7.948]]}, "notes_on_the_results": {"doubts": ["In r²SCAN, PBEsol, RPBE and PBEsol+SOC the conductance changes by over half within 0.1 eV of the chemical potential, so a small error in the levels would move it much."]}, "run_times": ["r²SCAN relaxation of a bulk crystal, in VASP, 2 runs (1 atoms): 17 to 34 s each on 16 vCPUs (AMD EPYC).", "r²SCAN bands of a bulk crystal, in VASP (1 atoms): 292 s on 16 vCPUs (Intel Xeon).", "PBEsol relaxation of a bulk crystal, in VASP, 2 runs (1 atoms): 4 to 11 s each on 16 vCPUs (AMD EPYC).", "PBEsol bands of a bulk crystal, in VASP (1 atoms): 96 s on 16 vCPUs (AMD EPYC).", "RPBE relaxation of a bulk crystal, in VASP, 2 runs (1 atoms): 6 to 15 s each on 16 vCPUs (AMD EPYC, Intel Xeon).", "RPBE bands of a bulk crystal, in VASP (1 atoms): 129 s on 16 vCPUs (AMD EPYC).", "PBEsol bands with spin–orbit coupling of a bulk crystal, in VASP (1 atoms): 426 s on 16 vCPUs (AMD EPYC).", "PBEsol relaxation of a wire, in VASP, 2 runs (8 atoms): 318 to 337 s each on 16 vCPUs (AMD EPYC).", "r²SCAN relaxation of a wire, in VASP (8 atoms): 744 s on 16 vCPUs (AMD EPYC).", "r²SCAN single point of a wire, in VASP, 4 runs (8 atoms): 220 to 2,398 s each on 16 vCPUs (AMD EPYC, Intel Xeon).", "r²SCAN bands of a wire, in VASP (8 atoms): 767 s on 16 vCPUs (AMD EPYC).", "r²SCAN single point of a bulk crystal, in VASP (1 atoms): 54 s on 16 vCPUs (AMD EPYC).", "PBEsol bands of a wire, in VASP (8 atoms): 740 s on 16 vCPUs (AMD EPYC).", "PBEsol single point of a bulk crystal, in VASP (1 atoms): 33 s on 16 vCPUs (AMD EPYC).", "RPBE bands of a wire, in VASP (8 atoms): 839 s on 16 vCPUs (AMD EPYC).", "RPBE single point of a bulk crystal, in VASP (1 atoms): 21 s on 16 vCPUs (AMD EPYC).", "PBEsol bands with spin–orbit coupling of a wire, in VASP (8 atoms): 1,501 s on 16 vCPUs (AMD EPYC)."]}